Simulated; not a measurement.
{"series": "Cu(CH3CH(CH3)NC(CH3)NC(CH3)CH3)*, on the clean faces of conductors", "what_changes": "the face", "about": "These values are gathered from the members' own records, and the series may have further members that aren't given here. A pair of members is compared in the methods that have both. The methods disagree on it if two put it in opposite orders, each by more than any stated margin, and it's otherwise too close to tell if one is within that margin. Signs are counted likewise. A percentage is null where the mean size is within the margin. Agreement between methods doesn't show that they're right.", "quantities": [{"quantity": "the energy of Cu(solid) + 8 CH4(g) + 2 NH3(g) → Cu(CH3CH(CH3)NC(CH3)NC(CH3)CH3)* + 11 H2(g), in eV", "methods_and_checks": ["Plane-wave PAW DFT. rev-vdW-DF2 made the structures and vibrations, from starts that learned potentials proposed, and r²SCAN+rVV10, optB88-vdW and RPBE are single points on those structures. optB88-vdW is close kin to rev-vdW-DF2, so their agreement shows little, and RPBE has no dispersion, so it binds large fragments too weakly. A star marks what is adsorbed. Each fragment is alone in its cell on a clean face, where a film that grows is crowded and rough. Energies are electronic, with no zero-point energy unless they say so. Against 9 binding energies of H, O and small molecules on Ru, Rh and Ir, derived from measurements, the mean absolute error was 0.33 eV (29% of the mean size) in rev-vdW-DF2, 0.49 (43%) in r²SCAN+rVV10, 0.33 (29%) in optB88-vdW and 0.29 (25%) in RPBE. In rev-vdW-DF2, all of them were too strong. RPBE's error is mostly that of NH₃ and two alkanes, which it binds too weakly or not at all. In rev-vdW-DF2, 7 differences between them of over 0.2 eV (0.61 on average) were 25% off, and 100% had the right sign. So rev-vdW-DF2 missed our pass mark (0.2 eV and 25%, with differences under 50% off and 85% right in sign). Trends between faces are barely tested. No measured case had a halogen, a precursor or a large ligand, or was on Mo or a compound. In all 26 whole reactions that were checked against tabulated enthalpies (of metal halides, carbonyls and RuO₄), all four methods put the way from the gaseous precursor to the film too far uphill, by a mean 1.6 to 1.9 eV a molecule (47% to 57% of the mean size). Their spread doesn't show this error, and how it's shared among the steps is unknown."], "members": [{"member": "Cu(111)", "rev-vdW-DF2": 6.78, "r²SCAN+rVV10": 7.65, "optB88-vdW": 6.49, "RPBE": 9.25}, {"member": "θ-CuAl₂(101)", "rev-vdW-DF2": 5.86, "r²SCAN+rVV10": 6.77, "optB88-vdW": 5.63, "RPBE": 8.9}], "agreement": {"margin": 0.05, "all methods but RPBE": {"on_each_member's_sign": {"agree": 2, "disagree": 0}, "on_each_pair's_order": {"agree": 1, "disagree": 0}}, "all methods": {"on_each_member's_sign": {"agree": 2, "disagree": 0}, "on_each_pair's_order": {"agree": 1, "disagree": 0}}, "r²SCAN+rVV10 against rev-vdW-DF2": {"on_each_member's_sign": {"agree": 2, "disagree": 0}, "on_each_pair's_order": {"agree": 1, "disagree": 0}, "mean_difference": 0.89, "mean_absolute_difference_as_percent_of_the_mean_size": 14.1, "mean_absolute_difference_in_changes_between_members_as_percent_of_their_mean_size": 4.3}, "optB88-vdW against rev-vdW-DF2": {"on_each_member's_sign": {"agree": 2, "disagree": 0}, "on_each_pair's_order": {"agree": 1, "disagree": 0}, "mean_difference": -0.26, "mean_absolute_difference_as_percent_of_the_mean_size": 4.1, "mean_absolute_difference_in_changes_between_members_as_percent_of_their_mean_size": 6.5}, "RPBE against rev-vdW-DF2": {"on_each_member's_sign": {"agree": 2, "disagree": 0}, "on_each_pair's_order": {"agree": 1, "disagree": 0}, "mean_difference": 2.75, "mean_absolute_difference_as_percent_of_the_mean_size": 43.6, "mean_absolute_difference_in_changes_between_members_as_percent_of_their_mean_size": 62.0}}}]}